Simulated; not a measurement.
{"formula": "La3Y2Mg", "space_group": "P4/mmm", "property": "electric field gradients and quadrupole couplings", "method": {"name": "r²SCAN", "program": "dft", "known_error": "In our tests on 74 crystals, none a known magnet or with a U, 83 quadrupole couplings lay typically 10% from the measured ones, but small ones can be far off, and in four salts with nearly degenerate d orbitals Fe's Mössbauer splittings were mostly 1.6 to 3 times too large."}, "notes": ["The gradients are for atoms at rest. Vzz is the tensor's principal value of largest size. A coupling is the size of eQVzz/h, for the isotope's tabulated quadrupole moment Q (Stone, IAEA, INDC(NDS)-0833, 2021). A site's number counts its element's sites in the structure's order.", "The remaining notes are on the crystal's structure and ground state.", "r²SCAN can give a metal moments that are too large, or that the real one lacks, and can choose the wrong order."], "caution": "Some of these results are doubtful; see the notes after them.", "structure": {"cell": {"a": 3.849, "c": 14.043}, "sites": [["La", "1a", 0, 0, 0], ["La", "2g", 0, 0, 0.3525], ["Y", "2h", 0.5, 0.5, 0.1738], ["Mg", "1d", 0.5, 0.5, 0.5]], "relaxed_in": "r²SCAN", "starting_structure": "a calculated one from the Alexandria database"}, "values": {"sites": {"La1": {"Vzz_1e21_V_per_m2": -0.93, "asymmetry": 0.0, "Vzz_axis": "along c", "isotope": "139La", "quadrupole_coupling_size_MHz": 4.65, "highest_NQR_line_MHz": 0.997}, "La2": {"Vzz_1e21_V_per_m2": -4.45, "asymmetry": 0.0, "Vzz_axis": "along c", "isotope": "139La", "quadrupole_coupling_size_MHz": 22.2, "highest_NQR_line_MHz": 4.75}, "Y": {"Vzz_1e21_V_per_m2": 4.09, "asymmetry": 0.0}, "Mg": {"Vzz_1e21_V_per_m2": -0.07, "asymmetry": 0.0, "isotope": "25Mg", "quadrupole_coupling_size_MHz": 0.339, "highest_NQR_line_MHz": 0.102}}}, "ground_state": {"method": "r²SCAN", "program": "dft", "energy_above_hull_meV_per_atom": 38, "magnetic_order": "ferromagnetic"}, "notes_on_the_results": {"notes": ["At Y and Mg, a coarser mesh of k-points may change the gradient by up to a quarter, or by 0.04 × 10²¹ V/m² where it is small.", "The gradients are those of the magnetic state, whose order, uneven filling of the orbitals or slight distortion can give a site a gradient or an asymmetry that the structure's symmetry forbids. Where it makes a site's atoms differ, the largest is given. Vzz runs from −4.45 to −1.71 at La2 and from +3.26 to +4.09 at Y. An NQR line leaves out the hyperfine field of that order, which would split it.", "The remaining notes are on the crystal's structure and ground state.", "In its magnetic order, a distortion shifts atoms by up to 0.04 Å, which is averaged out in the structure that is given."]}, "run_times": {"this_property": ["r²SCAN single point with electric field gradients, 2 runs (6 atoms, spin-polarised): 66 s (864 k-points) and 76 s (1,800 k-points) on 16 vCPUs (AMD EPYC)."]}}